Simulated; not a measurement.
{"formula": "Ru2TaGa", "space_group": "Fm-3m", "property": "Mössbauer parameters", "of": {"nucleus": "99Ru"}, "method": {"name": "r²SCAN", "program": "dft", "known_error": "In our tests its isomer shifts missed 11 measured ones by 0.06 mm/s on average, of a range of 1.9."}, "notes": ["The parameters are for atoms at rest. Velocities are for the γ ray of 89.4 keV.", "The isomer shift is against Ru metal, from the density at the nucleus by a straight line that is fitted to the measured shifts of 11 sites. Four of those are complex ions, which we calculated in salts of our own choice.", "The values leave out spin–orbit coupling."], "caution": "The crystal's structure or ground state is in some doubt; see the notes after the results.", "structure": {"cell": {"a": 6.15}, "sites": [["Ru", "8c", 0.25, 0.25, 0.25], ["Ta", "4a", 0, 0, 0], ["Ga", "4b", 0.5, 0.5, 0.5]], "relaxed_in": "r²SCAN", "starting_structure": "a calculated one from the Open Quantum Materials Database"}, "values": {"sites": {"Ru": {"isomer_shift_mm_per_s": -0.38, "quadrupole_coupling_mm_per_s": 0}}}, "ground_state": {"method": "r²SCAN", "program": "dft", "energy_above_hull_meV_per_atom": 0, "magnetic_order": "none"}, "notes_on_the_results": {"notes": ["By Löwdin's projections, Ru's d orbitals hold 7.43 electrons. These counts move charge from anions to cations, so they compare only between sites with like neighbours, and to about 0.03 electron.", "The remaining notes are on the crystal's structure and ground state.", "The ground state's bands, in r²SCAN, touch or overlap only slightly, and that functional can close a real gap."]}, "run_times": {"this_property": ["r²SCAN single point with electric field gradients, 2 runs (4 atoms): 10 s (19×19×19 k-mesh) and 20 s (26×26×26 k-mesh) on 4 vCPUs (AMD EPYC).", "r²SCAN single point (4 atoms, 15×15×15 k-mesh): 9 s on 4 vCPUs (AMD EPYC).", "Together these used 2.6 vCPU-minutes."]}}